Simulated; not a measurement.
{"formula": "C7H14NNaO9P2", "space_group": "P-1", "property": "Bader charges", "method": {"name": "r²SCAN+rVV10, with Bader's analysis of the density", "program": "our DFT code", "known_error": "In our tests on over 100 crystals, our DFT code's and VASP's mean charges of an element differed by 0.01 e in the median, and by about 0.3 e at most, in perchlorates, where our DFT code's match a calculation with all the electrons."}, "notes": ["Sites are numbered by element in the order of the structure's list, and are given only where an element's atoms differ by 0.05 e or more.", "A Bader charge is not an oxidation state: in a salt it's usually smaller, and in an alloy it also counts how the atoms share the space.", "Our own script averages the atoms' charges, and gives any maximum of the density on a bond between two like atoms of a non-metal or metalloid to those atoms.", "The remaining notes are on the crystal's structure and ground state.", "The gap in r²SCAN+rVV10 is typically 20 to 30% too narrow, by our tests."], "structure": {"cell": {"a": 7.467, "b": 7.878, "c": 10.613, "alpha": 92.6, "beta": 95.07, "gamma": 96.03}, "sites": [["Na", "2i", 0.1807, 0.0967, 0.4706], ["C", "2i", 0.2724, 0.5598, 0.0253], ["C", "2i", 0.3257, 0.769, 0.3204], ["C", "2i", 0.3649, 0.7012, 0.8483], ["C", "2i", 0.405, 0.6568, 0.1055], ["C", "2i", 0.4194, 0.6358, 0.2449], ["C", "2i", 0.4777, 0.2238, 0.9486], ["C", "2i", 0.502, 0.7995, 0.9222], ["P", "2i", 0.0787, 0.7579, 0.273], ["P", "2i", 0.3775, 0.7305, 0.4899], ["O", "2i", -0.0044, 0.869, 0.3643], ["O", "2i", 0.003, 0.257, 0.3412], ["O", "2i", 0.0054, 0.572, 0.251], ["O", "2i", 0.0695, 0.8344, 0.1359], ["O", "2i", 0.0852, 0.1602, 0.1163], ["O", "2i", 0.2591, 0.5602, 0.5153], ["O", "2i", 0.3177, 0.8753, 0.5688], ["O", "2i", 0.391, 0.9408, 0.2969], ["O", "2i", 0.4237, 0.2915, 0.4902], ["N", "2i", 0.2556, 0.5841, 0.9011], ["H", "2i", 0.0064, 0.1831, 0.0428], ["H", "2i", 0.0034, 0.3812, 0.3449], ["H", "2i", 0.0386, 0.2034, 0.1953], ["H", "2i", 0.0791, 0.9636, 0.1355], ["H", "2i", 0.1104, 0.7906, 0.6277], ["H", "2i", 0.1499, 0.5094, 0.8404], ["H", "2i", 0.1788, 0.4615, 0.0591], ["H", "2i", 0.324, 0.4544, 0.5056], ["H", "2i", 0.3398, 0.7117, 0.7472], ["H", "2i", 0.3611, 0.5079, 0.2656], ["H", "2i", 0.3689, 0.15, 0.8886], ["H", "2i", 0.4083, 0.1096, 0.1222], ["H", "2i", 0.4377, 0.3493, 0.7188], ["H", "2i", 0.5031, 0.9841, 0.3497]], "relaxed_in": "r²SCAN+rVV10", "starting_structure": "a measured one from the Crystallography Open Database"}, "values": {"mean_charges_e": {"Na": 0.89, "C": 0.06, "P": 3.62, "O": -1.43, "N": -1.4, "H": 0.41}, "charges_of_unlike_sites_e": {"C1": 0.5, "C2": -0.61, "C3": 0.47, "C4": 0.05, "C5": 0.01, "C6": -0.02, "C7": 0.01, "O1": -1.57, "O2": -1.26, "O3": -1.53, "O4": -1.47, "O5": -1.26, "O6": -1.48, "O7": -1.55, "O8": -1.18, "O9": -1.55, "H1": 0.61, "H2": 0.64, "H3": 0.65, "H4": 0.66, "H5": 0.63, "H6": 0.58, "H7": 0.14, "H8": 0.67, "H9": 0.15, "H10": 0.06, "H11": 0.09, "H12": 0.15, "H13": 0.05, "H14": 0.63}, "mean_basin_volumes_Å3": {"Na": 8.3, "C": 9.5, "P": 3.5, "O": 17.6, "N": 13.4, "H": 3.6}}, "ground_state": {"method": "r²SCAN+rVV10", "program": "our DFT code", "energy_above_hull_meV_per_atom": 149, "magnetic_order": "none"}, "notes_on_the_results": {"notes": ["The remaining notes are on the crystal's structure and ground state.", "Its volume ends 6% smaller than in the measured structure from which it began. The calculation leaves out thermal and zero-point expansion."]}, "run_times": {"this_property": ["Our DFT code, r²SCAN+rVV10 single point with Bader charges (68 atoms, 72 k-points): 52 s on 16 vCPUs (AMD EPYC)."]}}